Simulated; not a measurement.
{"material": "Tl on GaP(001)", "family": "semiconductors under one contact", "design": {"semiconductor": "GaP", "face": "(001)", "contact": "Tl"}, "name": "Tl on GaP(001)", "semiconductor": "GaP", "semiconductor_face": "(001)", "contact": "Tl", "contact_structure": "hcp", "contact_space_group": "P6_3/mmc", "spin": "none, so any magnetic order is left out", "terminating_element": null, "segregated_element": null, "method": "Periodic cells of alternating semiconductor and contact, each with two interfaces and its own orientation of the contact, which takes the strain. The learned potential PET-MAD chose each cell's endings and arrangement. Our DFT code then relaxed all but the semiconductor's middle in r²SCAN (PAW, 480 eV). A barrier joins r²SCAN's Fermi level to the bulk's HSE06 band edges through the electrostatic potential in that middle, with spin–orbit coupling in the valence edge. It and the interface energy are means of the cell's two interfaces. The interface energy is against the bulk semiconductor and the strained contact, whose strain energy is the learned potential's, at the chemical potentials given, which are in the middle of any range that is left free, and against the pure element for any added atoms. That with no reservoir has each cell at the potentials that favour it least, of those that the two crystals allow. A relaxation has settled once its forces are under 0.12 eV/Å and the next step promises under 0.03 eV, or once they are under 0.35 eV/Å and two steps have gained under 0.03 eV.", "check_against_measurements": {"summary": "The calculated electron barriers were compared with 84 published values, for cleanly laid metals and a few silicides on 16 semiconductors, and their difference between two semiconductors under one contact was 0.42 eV off (root mean square), or 0.38 eV without two partly finished cases. Diamond, SiC, GaN and ZnO were then set aside, as their barriers had been 0.6 to 1.2 eV off in separate checks of changing the contact, and on the other eleven it was 0.30 eV off, against 0.58 eV for predicting none, with barriers that were 0.16 eV too low on average, and nearly 0.4 eV on ZnS, ZnTe and CdTe. The difference between two contacts on one III–V crystal was worse than predicting none, and so was that between two nitrides or other such compounds on Si or Ge. On Ge, counting a later comparison, six of the seven contacts that were calculated under 0.35 eV measure 0.49 to 0.60. The ordered alloys, InAs, GaSb, AlSb, AlP, BP, BAs, BeTe, CdSe, the polar faces of CdS, compound contacts on any of these but Si and Ge, hole barriers, interface energies and the effect of changing the face are unchecked.", "properties": {"electron barrier": {"bar": "missed, with an error in a change of 0.42 eV, against a bar of 0.40 and 1.50 for predicting no change, once two partly finished cases are counted", "least_change_taken_as_resolved": "0.45 eV"}}, "failed": {"a barrier's change between two contacts on one III–V crystal": "an error in a change of 0.22 eV, against a bar of 0.40 and 0.17 for predicting no change", "a barrier's change between two nitrides or other such compounds on Si or Ge": "an error in a change of 0.36 eV, against a bar of 0.40 and 0.26 for predicting no change"}}, "notes": ["with one cell, the barrier is that of the arrangement found, and another search could give a different one", "every interface is clean and at 0 K; the search lets the outer 3 to 4 Å of each crystal mix, which for a reactive metal can take up most or all of the contact, as that may be only 11 Å thick", "the search is short and can miss the lowest arrangement, and the barriers have no image lowering or band bending", "the k-mesh is shifted to leave out the zone's centre, so states at a band's very edge aren't sampled; a negative barrier means that the Fermi level lies in the band, and its size is rough", "VASP supplied the band edges' small steps from the k-mesh to the true extrema, and the spin–orbit shift"], "caution": "Some of these results are doubtful; see the notes after them.", "electron_barrier_eV": 1.57, "hole_barrier_eV": 0.67, "hse06_band_gap_eV": 2.23, "interface_energy_J_per_m2": 1.18, "interface_energy_with_no_reservoir_J_per_m2": 1.25, "values_are": "means over the cells", "cells_without_a_result": 0, "barrier_standard_error_eV": 0.14, "barrier_standard_error_is": "from the 0.14 eV by which such a contact's cells usually scatter", "chemical_potentials_against_the_elements_eV": {"Ga": -0.53, "P": -0.53, "Tl": 0.0}, "cells": [{"contact_face": "(10-10)", "contact_strains_percent": [2.8, -2.2], "area_angstrom2": 59.4, "formula": "Ga29P28Tl27", "electron_barrier_eV": 1.57, "hole_barrier_eV": 0.67, "interface_energy_J_per_m2": 1.18, "rough_electron_barriers_at_the_semiconductors_upper_and_lower_faces_from_the_field_in_its_middle_eV": [1.64, 1.49], "k_mesh": [6, 4, 1], "largest_force_eV_per_angstrom": 0.052, "relaxation_settled": true, "thickest_mixed_layer_angstrom": 1.0, "contact_atoms": 27, "contact_atoms_over_3.6_angstrom_from_the_semiconductors": 16, "structure_from_the_learned_potential": {"lattice_angstrom": [[3.854, 3.854, 0.0], [-7.707, 7.707, 0.0], [-4.065, -0.492, 33.84]], "species": ["Tl", "Tl", "Tl", "Tl", "Tl", "Tl", "P", "Tl", "Tl", "Tl", "Ga", "Ga", "P", "P", "P", "P", "Ga", "Ga", "Ga", "Ga", "Ga", "P", "P", "P", "P", "Ga", "Ga", "Ga", "Ga", "P", "P", "P", "P", "Ga", "Ga", "Ga", "Ga", "P", "P", "P", "P", "Ga", "Ga", "Ga", "Ga", "P", "P", "P", "P", "Ga", "Ga", "Ga", "Ga", "P", "P", "P", "P", "Ga", "Ga", "Ga", "Ga", "Ga", "P", "P", "P", "Ga", "Tl", "Tl", "Tl", "Tl", "Tl", "Tl", "Tl", "Tl", "Tl", "Tl", "Tl", "Tl", "Tl", "Tl", "Tl", "Tl", "Tl", "Tl"], "cartesian_positions_angstrom": [[-5.01, 8.578, -12.794], [0.607, 3.25, -13.951], [-2.183, 6.062, -13.166], [-2.708, 2.767, -13.568], [-1.693, 9.265, -12.71], [-0.459, 0.945, -11.498], [-4.553, 9.891, -10.518], [0.165, 4.525, -10.792], [-3.361, 3.942, -10.491], [-5.797, 5.832, -9.48], [1.61, 1.968, -8.761], [-1.122, 1.943, -8.72], [-1.888, 3.831, -7.479], [-5.808, 7.713, -7.525], [1.917, 3.929, -7.492], [-1.953, 7.704, -7.561], [3.869, 3.831, -6.131], [0.019, 3.886, -6.092], [-3.893, 3.842, -6.155], [-3.867, 7.705, -6.169], [-1.706, 5.764, -8.861], [0.0, 1.927, -4.769], [0.0, 5.781, -4.769], [-3.854, 5.781, -4.769], [-3.854, 9.634, -4.769], [-1.927, 9.634, -3.406], [1.927, 1.927, -3.406], [-1.927, 1.927, -3.406], [-1.927, 5.781, -3.406], [-5.781, 7.708, -2.044], [1.927, 3.854, -2.044], [-1.927, 3.854, -2.044], [-1.927, 7.708, -2.044], [-3.854, 3.854, -0.681], [-3.854, 7.708, -0.681], [3.854, 3.854, -0.681], [0.0, 3.854, -0.681], [-3.854, 5.781, 0.681], [-3.854, 9.634, 0.681], [0.0, 1.927, 0.681], [0.0, 5.781, 0.681], [-1.927, 1.927, 2.044], [-1.927, 5.781, 2.044], [-5.781, 5.781, 2.044], [-5.781, 9.634, 2.044], [-1.927, 3.854, 3.406], [-1.927, 7.708, 3.406], [-5.781, 7.708, 3.406], [1.927, 3.854, 3.406], [3.854, 3.854, 4.769], [0.0, 3.854, 4.769], [0.0, 7.708, 4.769], [-3.854, 7.708, 4.769], [-0.029, 1.891, 6.11], [0.008, 5.81, 6.124], [-3.82, 5.779, 6.158], [-3.858, 9.641, 6.148], [1.906, 5.688, 7.532], [-1.899, 5.876, 7.551], [-1.908, 9.659, 7.515], [-5.82, 9.593, 7.478], [-1.091, 3.856, 8.756], [-5.869, 7.715, 8.895], [1.401, 3.772, 8.822], [-1.8, 7.782, 8.939], [-3.863, 7.746, 10.134], [-3.406, 2.68, 10.52], [-0.342, -0.242, 10.709], [-5.74, 5.346, 11.936], [-0.06, 3.046, 11.475], [-2.468, 5.664, 11.83], [-5.326, 8.729, 12.641], [-1.568, 0.697, 13.67], [-4.237, 3.482, 14.305], [-6.973, 6.309, 15.018], [-3.652, 6.838, 14.938], [1.155, 1.943, 15.808], [-1.0, 4.048, 14.45], [-5.261, 4.574, 17.464], [-0.315, -0.424, 18.071], [-2.515, 1.704, 16.755], [-4.706, 7.876, 17.972], [0.008, 2.969, 18.966], [-1.971, 5.108, 17.33]]}, "structure_relaxed_in_r2scan": {"lattice_angstrom": [[3.854, 3.854, 0.0], [-7.707, 7.707, 0.0], [-4.084, -0.452, 33.798]], "species": ["Tl", "Tl", "Tl", "Tl", "Tl", "Tl", "P", "Tl", "Tl", "Tl", "Ga", "Ga", "P", "P", "P", "P", "Ga", "Ga", "Ga", "Ga", "Ga", "P", "P", "P", "P", "Ga", "Ga", "Ga", "Ga", "P", "P", "P", "P", "Ga", "Ga", "Ga", "Ga", "P", "P", "P", "P", "Ga", "Ga", "Ga", "Ga", "P", "P", "P", "P", "Ga", "Ga", "Ga", "Ga", "P", "P", "P", "P", "Ga", "Ga", "Ga", "Ga", "Ga", "P", "P", "P", "Ga", "Tl", "Tl", "Tl", "Tl", "Tl", "Tl", "Tl", "Tl", "Tl", "Tl", "Tl", "Tl", "Tl", "Tl", "Tl", "Tl", "Tl", "Tl"], "cartesian_positions_angstrom": [[-5.045, 8.63, -12.847], [0.558, 3.35, -14.004], [-2.153, 6.071, -13.176], [-2.713, 2.795, -13.512], [-1.697, 9.288, -12.759], [-0.468, 0.907, -11.506], [-4.545, 9.853, -10.511], [0.147, 4.528, -10.808], [-3.421, 4.002, -10.481], [-5.822, 5.836, -9.468], [1.628, 1.967, -8.76], [-1.099, 1.93, -8.714], [-1.894, 3.822, -7.493], [-5.802, 7.713, -7.521], [1.932, 3.919, -7.484], [-1.947, 7.703, -7.555], [3.874, 3.827, -6.126], [0.026, 3.886, -6.098], [-3.885, 3.844, -6.152], [-3.867, 7.702, -6.163], [-1.689, 5.769, -8.839], [0.0, 1.927, -4.769], [0.0, 5.781, -4.769], [-3.854, 5.781, -4.769], [-3.854, 9.634, -4.769], [-1.927, 9.634, -3.406], [1.927, 1.927, -3.406], [-1.927, 1.927, -3.406], [-1.927, 5.781, -3.406], [-5.781, 7.708, -2.044], [1.927, 3.854, -2.044], [-1.927, 3.854, -2.044], [-1.927, 7.708, -2.044], [-3.854, 3.854, -0.681], [-3.854, 7.708, -0.681], [3.854, 3.854, -0.681], [0.0, 3.854, -0.681], [-3.854, 5.781, 0.681], [-3.854, 9.634, 0.681], [0.0, 1.927, 0.681], [0.0, 5.781, 0.681], [-1.927, 1.927, 2.044], [-1.927, 5.781, 2.044], [-5.781, 5.781, 2.044], [-5.781, 9.634, 2.044], [-1.927, 3.854, 3.406], [-1.927, 7.708, 3.406], [-5.781, 7.708, 3.406], [1.927, 3.854, 3.406], [3.854, 3.854, 4.769], [0.0, 3.854, 4.769], [0.0, 7.708, 4.769], [-3.854, 7.708, 4.769], [-0.033, 1.888, 6.105], [0.01, 5.817, 6.13], [-3.826, 5.776, 6.165], [-3.863, 9.638, 6.146], [1.918, 5.688, 7.534], [-1.896, 5.878, 7.561], [-1.922, 9.656, 7.508], [-5.827, 9.588, 7.473], [-1.06, 3.871, 8.778], [-5.893, 7.704, 8.886], [1.4, 3.759, 8.801], [-1.867, 7.787, 8.947], [-3.913, 7.717, 10.174], [-3.455, 2.774, 10.44], [-0.341, -0.249, 10.705], [-5.714, 5.344, 11.908], [-0.058, 3.051, 11.498], [-2.414, 5.658, 11.912], [-5.333, 8.728, 12.685], [-1.51, 0.695, 13.688], [-4.166, 3.462, 14.222], [-6.933, 6.305, 14.938], [-3.624, 6.832, 14.975], [1.2, 1.928, 15.792], [-0.968, 4.062, 14.518], [-5.308, 4.626, 17.348], [-0.294, -0.461, 18.002], [-2.536, 1.726, 16.763], [-4.692, 7.853, 17.977], [0.014, 2.992, 18.905], [-2.021, 5.142, 17.372]]}}], "notes_on_the_results": {"notes": ["the search could add or remove atoms at the chemical potentials given, as if from a reservoir, and the interface energy includes what that gained; had the two crystals been their only source, with pure elements left over, the same cells would give 1.25 J/m², or less if those elements reacted in turn", "in cell 1 the thin contact has sheared, changed its structure or lost its order, as most atoms in its middle have left its crystal's sites, and the interface energy includes what that gained"]}, "run_times": ["structure search with the learned potential PET-MAD (84 atoms): 383 s on 16 vCPUs (Intel Xeon).", "r²SCAN relaxation in our DFT code (84 atoms): 78 s on 16 vCPUs (AMD EPYC).", "r²SCAN single point in our DFT code (84 atoms): 372 s on 16 vCPUs (AMD EPYC)."]}